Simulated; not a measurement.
{"formula": "CaBi2S4", "space_group": "R-3m", "property": "one free layer's structure and bands, and the energy to peel it off the crystal", "method": {"name": "r²SCAN+rVV10, with HSE06 for the gap that is marked so", "program": "dft", "known_error": "In our tests its exfoliation energies lay within the wide scatter of measurements for three crystals and 35% under the one measurement for a fourth, the gaps of 11 monolayers were on average a fifth narrower than tunnelling spectra give on a substrate (which itself narrows them), and the ionisation energies of three dichalcogenides were within 0.15 eV of the usual values on a substrate, so that with the narrow gaps their affinities came out 0.4 to 0.6 eV too large, while wide-gap BN's ionisation energy was 1.5 eV too small. Those tests were all without HSE06."}, "notes": ["The layer's other figures leave out spin–orbit coupling.", "The shortest contact between the crystal's layers is S–S.", "The layer was relaxed with about 14 Å of vacuum between its images, keeping its symmetry, and wasn't tested for distortions or unstable vibrations. Its cell is converged to about 0.3% by its stress, with any steps made between relaxations in fixed cells.", "The space group and the ground state are the bulk crystal's, as are the sizes of the errors in the later notes, though their warnings about the method hold for the layer too.", "The remaining notes are on the crystal's structure and ground state.", "Without spin–orbit coupling, the gap in r²SCAN+rVV10 of a compound of Pb, Bi or Po can be far wider than the real one, as it is in PbTe and Bi₂Te₃.", "With spin–orbit coupling a gap in r²SCAN+rVV10 is usually too narrow, so it needn't be nearer the real one than the gap without."], "caution": "Some of these results are doubtful; see the notes after them.", "structure": {"free_layer": {"layer_group_in_its_standard_setting": "p-3m1", "cell": {"a": 4.014, "b": 4.014, "gamma": 120.0}, "columns": ["element", "x", "y", "height_Å"], "atoms": [["Ca", 0.0, 0.0, 0.0], ["Bi", 0.6667, 0.3333, -3.524], ["Bi", 0.3333, 0.6667, 3.524], ["S", 0.0, 0.0, -4.947], ["S", 0.3333, 0.6667, -1.614], ["S", 0.6667, 0.3333, 1.614], ["S", 0.0, 0.0, 4.947]], "relaxed_in": "r²SCAN+rVV10"}, "bulk_crystal": {"cell": {"a": 4.021, "c": 38.031}, "sites": [["Ca", "3a", 0, 0, 0], ["Bi", "6c", 0, 0, 0.4258], ["S", "6c", 0, 0, 0.1298], ["S", "6c", 0, 0, 0.291]], "relaxed_in": "r²SCAN+rVV10", "starting_structure": "a guess, made by putting other elements into a structure that a learned potential had relaxed, and scaling its cell"}}, "values": {"exfoliation_energy_meV_per_Å2": 16.9, "exfoliation_energy_meV_per_atom": 34, "layer_band_gap_eV": 1.98, "layer_gap_is_direct": false, "layer_least_direct_gap_eV": 2.26, "layer_valence_top_at": "a point 0.3 of the way from Γ to K", "layer_conduction_bottom_at": "Γ", "layer_band_gap_hse06_eV": 2.31, "layer_band_gap_with_spin_orbit_eV": 1.33, "layer_ionisation_energy_eV": 6.76, "layer_electron_affinity_eV": 4.77, "layer_magnetic_order": "none", "layer_thickness_between_outermost_nuclei_Å": 9.89, "layer_strain_when_freed_percent": -0.2, "layer_spacing_in_the_crystal_Å": 12.68, "shortest_contact_between_layers_Å": 3.64}, "ground_state": {"method": "r²SCAN+rVV10", "program": "dft", "energy_above_hull_meV_per_atom": 38, "magnetic_order": "none"}, "notes_on_the_results": {"notes": ["Where the edges lie is less sure than the gap, since other valleys may come close.", "In HSE06, by the DFT code, at the same positions and without spin–orbit coupling, the layer's gap is 2.31 eV, indirect by 0.26 eV. The crystal's gap in HSE06 is 1.86 eV.", "In the DFT code's r²SCAN+rVV10, the layer's gap is 1.33 eV with spin–orbit coupling and 1.98 eV without."]}, "run_times": {"this_property": ["r²SCAN+rVV10 single point, 8 runs (7 atoms): from 5 s to 9 s (both of those: 108 k-points) on 4 vCPUs (AMD EPYC), summing to 55 s.", "r²SCAN+rVV10 relaxation in a fixed cell, 3 runs (7 atoms, 36 k-points, cell with vacuum): from 9 s (4 steps) to 10 s (5 steps) on 4 vCPUs (AMD EPYC), summing to 29 s.", "r²SCAN+rVV10 single point with band energies, 4 runs (7 atoms, 36 k-points, cell with vacuum): from 9 s (bands at 33 k-points) to 14 s (bands at 31 k-points) on 4 vCPUs (AMD EPYC), summing to 47 s.", "HSE06 single point with band energies (7 atoms, 36 k-points, bands at 2 k-points, cell with vacuum): 16 s on 16 vCPUs (AMD EPYC).", "HSE06 single point (7 atoms, 64 k-points): 8 s on 16 vCPUs (AMD EPYC).", "r²SCAN+rVV10+SOC single point with band energies, 2 runs (7 atoms, 25 k-points, cell with vacuum): 7 s (bands at 12 k-points) and 9 s (with a search for the band edges over many further k-points) on 16 vCPUs (AMD EPYC).", "Together these used 19 vCPU-minutes."]}}